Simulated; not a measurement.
{"formula": "TiTaNb", "space_group": "P3m1", "property": "relaxed structure and formation energy", "method": {"name": "r²SCAN", "program": "dft", "known_error": "On alloys and other crystals with few anions or none in our tests, it missed measured formation enthalpies by 0.05 eV per atom and volumes by 1.5% on average. Its competing phases and elements may have used any of our builds. Put on one zero, their energies agreed within 0.13 meV per atom in nine of ten, but about one magnetic run in fifty ended in another state."}, "notes": ["A learned potential took the relaxation's first steps, and DFT finished it. No distortion of lower symmetry was looked for, except any that an order of spins or orbitals brings, so the crystal may be unstable against one.", "The values with spin–orbit coupling rest on a further run, with no atom moved and the spins started along c. All the others leave it out.", "The hull is built from a list of measured and predicted phases of these elements, in the same method. Most of those were relaxed by a learned potential and then loosely by DFT, which in a few left the potential's cell as it was.", "In our tests the cohesive energies of 22 transition metals missed by 0.4 eV per atom on average, and a compound carries its elements' errors in proportion.", "The states at the Fermi level are averaged over about 0.1 eV.", "The formation energy is relative to ω-Ti (lower in r²SCAN than its usual form), bcc Ta and bcc Nb.", "Our list of phases has no other structure of this formula, so none was compared."], "caution": "Some of these results are doubtful; see the notes after them.", "structure": {"cell": {"a": 4.631, "c": 2.865}, "sites": [["Ti", "1a", 0, 0, 0], ["Ta", "1b", "1/3", "2/3", 0.3905], ["Nb", "1c", "2/3", "1/3", 0.6703]], "relaxed_in": "r²SCAN", "before_relaxation": {"source": "a calculated one from the Alexandria database", "space_group": "P3m1", "cell": {"a": 4.655, "c": 2.856}, "sites": [["Ti", "1a", 0, 0, 0], ["Ta", "1b", "1/3", "2/3", 0.3923], ["Nb", "1c", "2/3", "1/3", 0.6696]]}}, "values": {"formation_energy_eV_per_atom": 0.031, "energy_above_hull_meV_per_atom": 35, "cohesive_energy_eV_per_atom": 6.33, "band_gap_eV": 0.0, "states_at_fermi_level_per_eV_per_atom": 1.21, "unenhanced_sommerfeld_coefficient_mJ_per_K2_per_mol_of_atoms": 2.86, "density_g_per_cm3": 10.04, "volume_Å3_per_atom": 17.74, "magnetic_order": "antiferromagnetic", "kind_of_order_is_decided_in_this_method": false, "net_moment_μB_per_formula_unit": 0.0, "formation_energy_with_spin_orbit_eV_per_atom": 0.029, "band_gap_with_spin_orbit_eV": 0.0, "states_at_fermi_level_with_spin_orbit_per_eV_per_atom": 1.24, "dimensions_of_bonding": 3, "is_polar": true, "nearest_neighbours_Å": {"Ta–Nb": 2.79, "Ti–Nb": 2.84}, "neighbours": {"Ti": "6 Nb (3 at 2.84 and 3 at 3.29 Å), 2 Ti at 2.86 Å and 6 Ta (3 at 2.90 and 3 at 3.19 Å)", "Ta": "6 Nb (3 at 2.79 and 3 at 3.38 Å), 2 Ta at 2.86 Å and 6 Ti (3 at 2.90 and 3 at 3.19 Å)", "Nb": "6 Ta (3 at 2.79 and 3 at 3.38 Å), 6 Ti (3 at 2.84 and 3 at 3.29 Å) and 2 Nb at 2.86 Å"}, "lowest_mixture_of_other_formulas": [{"formula": "Ta2Nb3", "space_group": "C2/m", "share_of_atoms": 0.556, "formation_energy_eV_per_atom": -0.005, "structure_is_by_analogy": true}, {"formula": "Ti", "share_of_atoms": 0.333}, {"formula": "Ta", "space_group": "P-42_1m", "share_of_atoms": 0.111, "formation_energy_eV_per_atom": -0.01, "lies_below_the_elements_reference": true, "structure_is_from": "the Materials Project"}], "energy_above_that_mixture_meV_per_atom": 35}, "notes_on_the_results": {"notes": ["The relaxed crystal is itself among the listed phases, one from Alexandria.", "The magnetic order is undecided, since the lowest states are too close to rank with confidence. DFT often gives a metal weak moments that the real one lacks, so this one's may not be real."]}, "run_times": {"relaxation_and_ground_state": ["The learned potential PET-MAD, first guess at the structure, which DFT may not use (3 atoms): 9 s on 4 vCPUs (AMD EPYC).", "r²SCAN single point, 10 runs: from 6 s (3 atoms, 576 k-points, light settings) to 42 s (6 atoms, 288 k-points, spin-polarised, light settings) on 4 vCPUs (Intel Xeon), summing to 2.9 min.", "r²SCAN single point (6 atoms, 2,304 k-points, spin-polarised): 33 s on 16 vCPUs (Intel Xeon).", "r²SCAN relaxation, 2 runs (3 atoms, 832 k-points, spin-polarised, 7 steps): 44 to 51 s each on 4 vCPUs (Intel Xeon).", "r²SCAN relaxation, 3 runs: from 26 s (3 atoms, 4,608 k-points, 6 steps) to 42 s (6 atoms, 2,304 k-points, spin-polarised, 5 steps) on 16 vCPUs (Intel Xeon), summing to 1.7 min.", "r²SCAN single point with band energies (6 atoms, 2,304 k-points, bands at 231 k-points, spin-polarised): 41 s on 16 vCPUs (Intel Xeon).", "r²SCAN single point with density of states (6 atoms, 240 k-points, 1,920-point k-mesh for the density of states, spin-polarised): 14 s on 16 vCPUs (Intel Xeon).", "r²SCAN+SOC single point with density of states (6 atoms, 240 k-points, 1,920-point k-mesh for the density of states): 41 s on 16 vCPUs (Intel Xeon).", "Together these used 80 vCPU-minutes."]}}